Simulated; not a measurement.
{"formula": "CaHgPb", "space_group": "P6_3/mmc", "property": "surface energy and work function", "of": {"face": "(1 1 -2 4)", "termination": "CaHgPb, with CaHgPb at 1.56 Å beneath it as cut"}, "method": {"name": "r²SCAN on a slab", "program": "dft", "known_error": "In our r²SCAN tests, work functions were 0.2 eV too low on average and up to 0.7 (37 faces of 16 crystals), and five elements' mean surface energies within 21% of measurement; compounds' are untested."}, "notes": ["The surface stress is rough: in our test on one face of a metal, it went from 0.8 to 1.9 N/m with the mesh and the thickness.", "The cut breaks 10.9 Ca–Hg (3.50 Å), 10.9 Ca–Pb (3.50 Å), 3.6 Ca–Ca (3.99 Å) and 3.6 Hg–Pb (2.87 Å) bonds per nm², for the two new faces together.", "The slab is bare and stoichiometric. A learned potential (PET-OMat) chose its cut and starting positions, from which r²SCAN relaxed it, with its middle held. A reconstruction may have been missed, and no other thickness was tried.", "The values leave out spin–orbit coupling.", "The remaining notes are on the crystal's structure and ground state.", "A real form can lie above another if it is made at high pressure or temperature. DFT can also misrank two forms, as r²SCAN puts rutile above anatase, and hcp Co above bcc."], "caution": "Some of these results are doubtful; see the notes after them.", "values": {"surface_energy_J_per_m2": 0.42, "work_function_eV": 3.7, "tensile_surface_stress_averaged_over_directions_N_per_m": 0.7, "outer_atoms_move_out_from_slab_middle_A": {"Ca": -0.16, "Hg": -0.59, "Pb": 0.28}}, "structure": {"cell": {"a": 4.974, "c": 7.978}, "sites": [["Ca", "2a", 0, 0, 0], ["Hg", "2c", "1/3", "2/3", 0.25], ["Pb", "2d", "1/3", "2/3", 0.75]], "relaxed_in": "r²SCAN", "starting_structure": "a calculated one from the Materials Project", "slab": {"atoms": 48, "thickness_A": 12.4, "surface_cell": {"a": 8.62, "b": 12.75, "gamma": 90.0}}}, "ground_state": {"method": "r²SCAN", "program": "dft", "energy_above_hull_meV_per_atom": 96, "magnetic_order": "none"}, "notes_on_the_results": {"notes": ["Relaxed in a learned potential, the crystal itself gains a little by distorting, which may have lowered this surface energy by up to 0.04 J/m².", "The remaining notes are on the crystal's structure and ground state.", "The crystal lies 96 meV per atom above another structure of this formula, one built by analogy with a form of CaHgSn, in space group P6_3mc."]}, "run_times": {"this_property": ["The learned potential PET-OMat, first guess at the structure, which DFT may not use (6 atoms): 7 s on 4 vCPUs (Intel Xeon).", "The learned potential PET-OMat, screening and relaxations of candidate slabs, 4 runs (at most 112 atoms): from 46 s (1 face) to 5.2 min (13 faces) on 16 vCPUs, summing to 8.9 min.", "r²SCAN relaxation in a fixed cell, 5 runs (cell with vacuum): from 18 s (12 atoms, 64 k-points, 5 steps) to 86 s (48 atoms, 15 k-points, 7 steps) on 16 vCPUs (AMD EPYC), summing to 4.8 min.", "r²SCAN single point, 5 runs: from 18 s (12 atoms, 693 k-points) to 76 s (24 atoms, 77 k-points, cell with vacuum) on 16 vCPUs, summing to 4.0 min.", "r²SCAN single point, 4 runs: from 14 s (6 atoms, 1,089 k-points) to 50 s (6 atoms, 1,470 k-points) on 4 vCPUs (AMD EPYC), summing to 2.4 min.", "Together these used 4.9 vCPU-hours.", "These runs were for 5 cuts of its faces together."]}}